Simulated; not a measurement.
{"formula": "SbAs3Te6", "space_group": "P2_1/m", "property": "Mössbauer parameters", "of": {"nucleus": "121Sb"}, "method": {"name": "r²SCAN+rVV10", "program": "dft", "known_error": "In our tests its isomer shifts missed 16 measured ones by 0.5 mm/s on average, and its quadrupole couplings missed 83 measured ones of various elements, three of them Sb's, by 10% in the median."}, "notes": ["The parameters are for atoms at rest. Velocities are for the γ ray of 37.13 keV. The coupling is eQVzz, for the ground level's tabulated quadrupole moment Q of −543 mb (Stone, IAEA, INDC(NDS)-0833, 2021).", "The isomer shift is against InSb, from the density at the nucleus by a straight line that is fitted to the measured shifts of 16 sites. In our tests that line put InSb itself at +0.47 mm/s, and not at zero. How well it ranks similar crystals hasn't been tested.", "Spin–orbit coupling is left out, which can move the gradients at and beside Sb and Te. In our tests it moved some heavy elements' by next to nothing, and Bi's in Bi₂Se₃ by over half.", "Where the asymmetry is near 1, the signs and Vzz's axis say little.", "The remaining notes are on the crystal's structure and ground state.", "The ground state's band edges weren't searched for again with spin–orbit coupling, so its gap with that may be too wide. The ground state's two gaps alone don't show whether spin–orbit coupling has inverted the bands.", "Without spin–orbit coupling, a narrow gap in r²SCAN+rVV10 of a compound of Sb, Te, Hg or Tl can be too wide as well as too narrow."], "values": {"sites": {"Sb": {"isomer_shift_mm_per_s": -5.27, "quadrupole_coupling_mm_per_s": -3.57, "Vzz_1e21_V_per_m2": 8.15, "asymmetry": 0.86, "Vzz_axis": "at 41° to its shortest bond (to Te)"}}}, "structure": {"cell": {"a": 12.136, "b": 4.08, "c": 13.205, "beta": 106.78}, "sites": [["Sb", "2e", 0.1647, 0.25, 0.4679], ["As", "2e", 0.363, 0.25, 0.9466], ["As", "2e", 0.583, 0.25, 0.6301], ["As", "2e", 0.9167, 0.25, 0.1557], ["Te", "2e", -0.0016, 0.25, 0.6368], ["Te", "2e", 0.1361, 0.25, 0.9863], ["Te", "2e", 0.2552, 0.25, 0.2878], ["Te", "2e", 0.5699, 0.25, 0.8961], ["Te", "2e", 0.612, 0.25, 0.4407], ["Te", "2e", 0.7276, 0.25, 0.214]], "relaxed_in": "r²SCAN+rVV10", "starting_structure": "a calculated one from the Alexandria database"}, "ground_state": {"method": "r²SCAN+rVV10", "program": "dft", "energy_above_hull_meV_per_atom": 30, "magnetic_order": "none"}, "notes_on_the_results": {"notes": ["By Löwdin's projections, Sb's valence shell holds 1.90 s and 2.79 p electrons, of which the p orbital along the axis of Vzz holds 0.89 electrons, and the two across it 0.95 each on average. These counts move charge from anions to cations, so they compare only between sites with like neighbours, and to about 0.03 electron. In our tests an imbalance of under 0.2 electron followed the gradient poorly. In a few test crystals an s electron was worth about −19 mm/s of shift, and a p electron +1."]}, "run_times": {"this_property": ["r²SCAN+rVV10 single point with electric field gradients (20 atoms, 60 k-points): 17 s on 16 vCPUs (AMD EPYC).", "r²SCAN+rVV10 single point (20 atoms, 60 k-points): 28 s on 16 vCPUs (AMD EPYC).", "Together these used 12 vCPU-minutes."]}}